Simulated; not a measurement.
{"formula": "TaH", "space_group": "Cccm", "property": "surface energy and work function", "of": {"face": "(1 1 0)", "termination": "half a plane of TaH2, with Ta at 1.42 Å beneath it as cut"}, "method": {"name": "r²SCAN on a slab", "program": "dft", "known_error": "In our r²SCAN tests, work functions were 0.2 eV too low on average and up to 0.7 (37 faces of 16 crystals), and five elements' mean surface energies within 21% of measurement; compounds' are untested."}, "notes": ["The surface stress is rough: in our test on one face of a metal, it went from 0.8 to 1.9 N/m with the mesh and the thickness.", "The cut leaves half of one plane on each side, and a face that ends in a whole plane can have very different values.", "The cut breaks 55.5 Ta–Ta (2.97 to 3.51 Å) and 13.9 Ta–H (1.92 Å) bonds per nm², for the two new faces together.", "The slab is bare and stoichiometric. A learned potential (PET-OMat) chose its cut and starting positions, from which r²SCAN relaxed it. A reconstruction may have been missed, and no other thickness was tried.", "The values leave out spin–orbit coupling."], "values": {"surface_energy_J_per_m2": 2.42, "work_function_eV": 4.1, "tensile_surface_stress_averaged_over_directions_N_per_m": 2.3, "outer_atoms_move_out_from_slab_middle_A": {"H": 0.17, "Ta": -0.32}}, "structure": {"cell": {"a": 3.509, "b": 4.793, "c": 4.851}, "sites": [["Ta", "4e", 0.25, 0.25, 0], ["H", "4a", 0, 0, 0.25]], "relaxed_in": "r²SCAN", "starting_structure": "a calculated one from the Materials Cloud three-dimensional crystals database, as copied in the data set Massive Atomic Diversity", "slab": {"atoms": 48, "thickness_A": 17.0, "surface_cell": {"a": 2.97, "b": 9.7, "gamma": 90.0}}}, "ground_state": {"method": "r²SCAN", "program": "dft", "energy_above_hull_meV_per_atom": 0, "magnetic_order": "none"}, "notes_on_the_results": {"notes": ["Another cut of this face gives 2.45 J/m², as the mean of its two sides.", "Another cut of this face gives 2.53 J/m²."]}, "run_times": {"this_property": ["The learned potential PET-OMat, first guess at the structure, which DFT may not use (4 atoms): 16 s on 4 vCPUs (Intel Xeon).", "The learned potential PET-OMat, screening and relaxations of candidate slabs, 3 runs (at most 112 atoms): from 42 s (1 face) to 2.6 min (12 faces) on 16 vCPUs (Intel Xeon), summing to 4.1 min.", "r²SCAN relaxation in a fixed cell, 5 runs (cell with vacuum): from 42 s (24 atoms, 104 k-points, 6 steps) to 87 s (48 atoms, 52 k-points, 6 steps) on 16 vCPUs (Intel Xeon), summing to 5.5 min.", "r²SCAN single point, 7 runs: from 13 s (8 atoms, 2,660 k-points) to 95 s (48 atoms, 114 k-points, cell with vacuum) on 16 vCPUs, summing to 4.8 min.", "r²SCAN single point, 2 runs (4 atoms): 31 s (5,244 k-points) and 49 s (5,130 k-points) on 4 vCPUs (Intel Xeon).", "Together these used 4.0 vCPU-hours.", "These runs were for 5 cuts of its faces together."]}}